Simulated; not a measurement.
{"formula": "Na2ZnSiO4", "space_group": "Pna2_1", "property": "relaxed structure and formation energy", "method": {"name": "r²SCAN", "program": "dft", "known_error": "On oxides and halides in our tests, it missed measured formation enthalpies by 0.07 eV per atom and volumes by 1% on average. Its competing phases and elements may have used any of our builds. Put on one zero, their energies agreed within 0.13 meV per atom in nine of ten, but about one magnetic run in fifty ended in another state."}, "notes": ["A learned potential took the relaxation's first steps, and DFT finished it. No distortion of lower symmetry was looked for, except any that an order of spins or orbitals brings, so the crystal may be unstable against one.", "The hull is built from a list of measured and predicted phases of these elements, in the same method. Most of those were relaxed by a learned potential and then loosely by DFT, which in a few left the potential's cell as it was.", "A label such as Na1 counts that element's sites, in the structure's order.", "The formation energy is relative to bcc Na, hcp Zn, diamond Si and O₂ molecules.", "The gap in r²SCAN is typically 20 to 30% too narrow, by our tests."], "structure": {"cell": {"a": 10.816, "b": 5.229, "c": 7.087}, "sites": [["Na", "4a", 0.0921, 0.2525, 0], ["Na", "4a", 0.1571, 0.7883, 0.2468], ["Zn", "4a", 0.1564, 0.7982, 0.7493], ["Si", "4a", 0.094, 0.3034, 0.498], ["O", "4a", 0.0533, 0.7623, 0.9727], ["O", "4a", 0.1094, 0.6132, 0.5248], ["O", "4a", 0.1455, 0.1649, 0.689], ["O", "4a", 0.1694, 0.2196, 0.3067]], "relaxed_in": "r²SCAN", "before_relaxation": {"source": "a calculated one from the Materials Project", "space_group": "Pna2_1", "cell": {"a": 10.81, "b": 5.212, "c": 7.047}, "sites": [["Na", "4a", 0.091, 0.2484, 0], ["Na", "4a", 0.1578, 0.7885, 0.2472], ["Zn", "4a", 0.1567, 0.7966, 0.7496], ["Si", "4a", 0.0938, 0.3022, 0.4979], ["O", "4a", 0.0532, 0.7661, 0.9736], ["O", "4a", 0.1082, 0.6129, 0.5241], ["O", "4a", 0.1462, 0.1648, 0.6896], ["O", "4a", 0.1689, 0.2187, 0.3055]]}}, "values": {"formation_energy_eV_per_atom": -2.34, "energy_above_hull_meV_per_atom": 0, "cohesive_energy_eV_per_atom": 4.8, "band_gap_eV": 3.84, "gap_is_direct": true, "least_direct_gap_eV": 3.84, "density_g_per_cm3": 3.37, "volume_Å3_per_atom": 12.53, "magnetic_order": "none", "dimensions_of_bonding": 3, "is_polar": true, "nearest_neighbours_Å": {"Si–O": 1.63, "Zn–O": 1.93, "Na–O": 2.23}, "neighbours": {"Na1": "5 O at 2.30 to 2.71 Å", "Na2": "5 O (4 at 2.23 to 2.30 and 1 at 3.01 Å) [1 more O at 3.31 Å]", "Zn": "4 O (1 at 1.93, 1 at 1.95 and 2 at 1.97 Å) [ZnO₄ tetrahedron, angles 104 to 118°]", "Si": "4 O (1 at 1.63 and 3 at 1.64 Å) [SiO₄ tetrahedron]", "O1": "1 Si at 1.64 Å, 1 Zn at 1.95 Å (Si–O–Zn 132°) and 3 Na (1 at 2.25, 1 at 2.60 and 1 at 2.71 Å)", "O2 and O3": "1 Si at 1.63 to 1.64 Å, 1 Zn at 1.93 to 1.97 Å (Si–O–Zn 128 to 129°) and 2 Na at 2.23 to 2.32 Å", "O4": "1 Si at 1.64 Å, 1 Zn at 1.97 Å (Si–O–Zn 126°) and 3 Na (1 at 2.30, 1 at 2.34 and 1 at 3.01 Å)"}, "shortest_distances_of_other_pairs_Å": {"Na–Zn": 3.05, "Na–Na": 3.07, "Na–Si": 3.07, "Zn–Si": 3.21}, "lowest_mixture_of_other_formulas": [{"formula": "Na2SiO3", "space_group": "Cmc2_1", "share_of_atoms": 0.75, "formation_energy_eV_per_atom": -2.555, "structure_is_from": "the Materials Project"}, {"formula": "ZnO", "space_group": "P6_3mc", "share_of_atoms": 0.25, "formation_energy_eV_per_atom": -1.636, "structure_is_from": "the Materials Project"}], "energy_above_that_mixture_meV_per_atom": -15}, "measured": ["Measured on Na2ZnSiO4 (Pc): density 3.4 g/cm³ (single crystal).", "Measured on Na2ZnSiO4 (Pc): volume 12.51 Å³/atom (diffraction)."], "notes_on_the_results": {"notes": ["Through its 5 O, each Na shares edges with 2 Na, 1 Zn and 1 Si, and corners with 4 Na (Na–O–Na 90 to 160°), 3 Zn and 3 Si. Through its 4 O, Zn shares edges with 2 Na, and corners with 6 Na and 4 Si. Through its 4 O, Si shares edges with 2 Na, and corners with 6 Na and 4 Zn.", "Another structure of this formula, a measured one (COD 1009030) in space group Pc, lies 4 meV per atom below the crystal, which counts as a tie, and has nearly the same volume.", "The relaxed crystal is itself among the listed phases, one from the Materials Project, and the Materials Project or the COD lists a sample in its space group.", "No moments survive from a start with parallel spins.", "The band gap is direct, at Γ. The valence bands are as high at a point near k = (0, 0.17, 0), to within 0.01 eV. Here k is in the reciprocal axes of the conventional cell."]}, "run_times": {"relaxation_and_ground_state": ["The learned potential PET-MAD, first guess at the structure, which DFT may not use (32 atoms): 15 s on 4 vCPUs (AMD EPYC).", "r²SCAN single point, 2 runs (32 atoms): 15 s (108 k-points) and 17 s (36 k-points, spin-polarised) on 16 vCPUs (AMD EPYC).", "r²SCAN relaxation (32 atoms, 36 k-points, 5 steps): 13 s on 16 vCPUs (AMD EPYC).", "r²SCAN single point with band energies, 2 runs (32 atoms, 36 k-points): 13 s (bands at 17 k-points) and 23 s (bands at 53 k-points) on 16 vCPUs (AMD EPYC).", "Together these used 23 vCPU-minutes."]}}